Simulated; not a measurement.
{"property": "energy of a planar fault", "host": "MoSi2", "host_structure": "C11b", "fault": "stacking fault on (1 1 0), with a shift of 1/4[1 -1 1]", "condition": "−3% of normal strain", "series": ["The stacking fault on (1 1 0), with a shift of 1/4[1 -1 1] in C11b MoSi2, by normal strain"], "definition": "The energy is the excess over the perfect crystal, for each unit of the fault's area. The strain lies along the normal, with the plane's lattice held, and the crystal free to shear. Every functional's energy is at r²SCAN's constant normal stress, and counts the work done against that, which is most of the strain's effect, so their agreement on it says little.", "method": "r²SCAN, with plane waves and PAW, in a periodic cell of 33 atoms with no vacuum, and one fault in its 24 Å. Its structure was searched for in the unstrained neutral crystal. The learned potential PET-MAD relaxed 4 shaken starts, and 4 in cells doubled in the plane. r²SCAN relaxed the ideal structure, the potential's lowest and a shake of the best, with the atoms and the cell's third vector free. No atom was added or removed. The best was then shaken and relaxed again with the normal strain, so a quite different form that this favours would be missed. The plane waves faded out smoothly about a cutoff of 450 eV, with Gaussian smearing of 0.2 eV, and energies are taken to zero width. It was relaxed on 9×9×2 (generalised) k-points, and its energy is on 18×18×4 (generalised). The DFT code's search for lower electronic states ran on each final structure, on the coarser mesh, and included magnetic ones. PBEsol, RPBE and LDA repeated it as single points on r²SCAN's structures, at 300, 300 and 300 eV. The structures were scaled by 0.998 for PBEsol, 1.010 for RPBE and 0.993 for LDA, which brings the pure host to that functional's own volume. There is no spin–orbit coupling, and no vibration or temperature. Neighbours are listed out to 3.14 Å, or to 1.22 times the nearest one's distance if that is more.", "known_errors": "This method missed its check against measurements. On 15 faults in eight ordered metals the median error was 41% (57 mJ/m²), 13 were too high, seven of them twofold or more, and only 52 of 75 pairs were in the right order. Cells half as long again moved 14 faults' energies by 1.2 mJ/m² (0.5%) on average, and at most by 9 (2.5%). A search with about three times the starts changed none of 19 boundaries drawn at random. A metal's expansion is an estimate, corrected by the finer mesh's stress and a guessed stiffness, and can differ by 0.05 Å from its relaxed structure's. The effect of strain or of carriers hasn't been checked against measurements.", "fault_energy_mJ_per_m2": {"r2SCAN": 186, "PBEsol": 164, "RPBE": 149, "LDA": 164}, "agreement": "The methods agree on the sign. They span 37, or 22% of their mean size.", "at_the_fault_r2SCAN": {"energy_for_each_cell_of_the_plane_meV": 205.6, "area_of_that_cell_ang2": 17.7, "on_the_coarser_mesh_mJ_per_m2": 182, "expansion_along_the_normal_ang": -0.09, "nearest_inequivalent_atoms": [{"element": "Si", "height_ang": -5.44, "neighbours_ang": "1 Mo at 2.543, 1 Mo at 2.558, 2 Si at 2.567, 1 Si at 2.576, 2 Mo at 2.605, 1 Mo at 2.621, 2 Si at 2.627", "bader_charge_e": -0.05}, {"element": "Mo", "height_ang": -5.43, "neighbours_ang": "2 Si at 2.539, 2 Si at 2.552, 4 Si at 2.605, 2 Si at 2.621", "bader_charge_e": 0.11}, {"element": "Si", "height_ang": -3.25, "neighbours_ang": "1 Si at 2.536, 2 Mo at 2.538, 1 Si at 2.567, 1 Si at 2.579, 1 Mo at 2.602, 1 Mo at 2.608, 1 Mo at 2.620, 1 Si at 2.620, 1 Si at 2.632, 1 Si at 3.125", "bader_charge_e": -0.06}, {"element": "Mo", "height_ang": -3.23, "neighbours_ang": "2 Si at 2.531, 2 Si at 2.558, 2 Si at 2.602, 2 Si at 2.608, 2 Si at 2.620, 2 Mo at 3.136", "bader_charge_e": 0.12}, {"element": "Si", "height_ang": -1.07, "neighbours_ang": "1 Si at 2.506, 1 Mo at 2.510, 1 Mo at 2.531, 1 Si at 2.536, 1 Si at 2.563, 1 Mo at 2.590, 1 Mo at 2.604, 1 Si at 2.629, 1 Mo at 2.637, 1 Si at 2.639, 2 Si at 3.117, 1 Si at 3.125", "bader_charge_e": -0.06}, {"element": "Mo", "height_ang": -1.06, "neighbours_ang": "2 Si at 2.510, 2 Si at 2.538, 2 Si at 2.590, 2 Si at 2.604, 2 Si at 2.637, 2 Mo at 3.104, 2 Mo at 3.136", "bader_charge_e": 0.1}, {"element": "Si", "height_ang": 3.26, "neighbours_ang": "1 Si at 2.536, 2 Mo at 2.538, 1 Si at 2.567, 1 Si at 2.579, 1 Mo at 2.602, 1 Mo at 2.608, 1 Mo at 2.620, 1 Si at 2.620, 1 Si at 2.632, 1 Si at 3.125", "bader_charge_e": -0.06}]}, "perfect_crystal_r2SCAN": {"space_group": "I4/mmm (139)", "unstrained_cell_to_which_the_indices_refer": {"a_ang": 3.202, "b_ang": 3.202, "c_ang": 7.818, "alpha": 90.0, "beta": 90.0, "gamma": 90.0}, "bulk_modulus_at_fixed_shape_and_sites_GPa": 222, "stress_xx_yy_zz_GPa_tension_positive": [-3.0, -2.4, -15.8], "atoms": [{"element": "Mo", "neighbours_ang": "4 Si at 2.548, 4 Si at 2.607, 2 Si at 2.618", "bader_charge_e": 0.11}, {"element": "Si", "neighbours_ang": "2 Mo at 2.548, 2 Si at 2.565, 1 Si at 2.583, 2 Mo at 2.607, 1 Mo at 2.618, 2 Si at 2.624", "bader_charge_e": -0.05}]}, "structure_r2SCAN": {"space_group": "C2/m (12)", "cell_ang": [[4.517, 0.0, 0.0], [2.248, 3.918, 0.0], [-2.259, 0.0, 24.063]], "atoms_ang": ["Mo 3.385 1.961 1.160", "Si 1.119 0.649 1.158", "Si 5.650 3.273 1.158", "Mo 0.002 0.002 3.357", "Si 4.501 2.607 3.353", "Si 2.268 1.314 3.353", "Mo 3.385 1.961 5.556", "Si 1.116 0.647 5.549", "Si 5.653 3.274 5.549", "Mo 0.002 0.002 7.760", "Si 4.499 2.610 7.743", "Si 2.271 1.312 7.743", "Mo 3.385 1.961 9.930", "Si 1.153 0.646 9.920", "Si 1.099 3.275 9.920", "Mo 1.126 1.961 12.059", "Si 3.411 0.646 12.068", "Si 3.358 3.275 12.068", "Mo 2.260 0.002 14.228", "Si 2.240 2.610 14.245", "Si 0.012 1.312 14.245", "Mo 1.126 1.961 16.432", "Si -1.142 0.647 16.439", "Si 3.394 3.274 16.439", "Mo 2.260 0.002 18.631", "Si 2.242 2.607 18.635", "Si 0.009 1.314 18.635", "Mo 1.126 1.961 20.828", "Si -1.140 0.649 20.830", "Si 3.391 3.273 20.830", "Mo 2.260 0.002 23.026", "Si 2.243 2.608 23.026", "Si 0.009 1.314 23.026"]}, "run_times": ["r²SCAN relaxation of the perfect crystal, in the DFT code (3 atoms): 56 s on 8 vCPUs (AMD EPYC).", "a search of a boundary's structures on the learned potential PET-MAD (33 atoms): 34 s on 16 vCPUs (Intel Xeon).", "r²SCAN relaxation of a fault, with single points of it and of the perfect crystal, in the DFT code (33 atoms): 749 s on 16 vCPUs (AMD EPYC).", "r²SCAN relaxation of a fault under its strain or carriers, with single points of it and of the perfect crystal, in the DFT code (33 atoms): 1,249 s on 16 vCPUs (AMD EPYC).", "PBEsol search for the perfect crystal's volume, in the DFT code (3 atoms): 12 s on 8 vCPUs (AMD EPYC).", "PBEsol single points on r²SCAN's structures, in the DFT code (33 atoms): 213 s on 16 vCPUs (Intel Xeon).", "RPBE search for the perfect crystal's volume, in the DFT code (3 atoms): 15 s on 8 vCPUs (AMD EPYC).", "RPBE single points on r²SCAN's structures, in the DFT code (33 atoms): 266 s on 16 vCPUs (Intel Xeon).", "LDA search for the perfect crystal's volume, in the DFT code (3 atoms): 12 s on 8 vCPUs (AMD EPYC).", "LDA single points on r²SCAN's structures, in the DFT code (33 atoms): 233 s on 16 vCPUs (Intel Xeon)."]}